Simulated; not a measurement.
{"formula": "La2Hf2O7", "space_group": "Fd-3m", "property": "the optical frequencies, with the atoms that move in each", "method": {"name": "lattice dynamics at Γ, starting from the crystal as relaxed in HSE06+D3", "program": "our DFT code", "run_in": "HSE06+D3", "as_run": ["Our DFT code calculated the vibrations at Γ by perturbation theory in HSE06+D3, for the relaxed crystal. The force constants come from a coarser k-mesh than usual, and are corrected by the change that r²SCAN shows between the two."], "in_general": "The harmonic frequencies at the zone centre of the primitive cell are calculated in the ground state's own method and magnetic order, for a metal or an insulator. They leave out the longitudinal shift, anharmonicity and the rest of the zone, so they can't show that a crystal is stable. Against 15 or more crystals' measurements, r²SCAN's and HSE06's highest frequency was typically 2 or 3% off, more if soft. Our DFT code gives the force constants, or VASP the forces on displaced atoms, from which our own scripts take them. The scripts impose the crystal's symmetry and the acoustic sum rule, and find the modes."}, "notes": ["Our DFT code calculated the vibrations at Γ by perturbation theory in HSE06+D3, for the relaxed crystal. The force constants come from a coarser k-mesh than usual, and are corrected by the change that r²SCAN shows between the two."], "values": {"lowest_optical_vibration_at_Γ_in_cm⁻¹": 58, "highest_vibration_at_Γ_without_the_longitudinal_shift_in_cm⁻¹": 781}, "structure": {"origin_choice": 2, "cell": {"a": 10.685}, "sites": [["La", "16c", 0, 0, 0], ["Hf", "16d", 0.5, 0.5, 0.5], ["O", "8a", 0.125, 0.125, 0.125], ["O", "48f", 0.4189, 0.125, 0.125]], "relaxed_in": "HSE06+D3", "starting_structure": "a calculated one from the Materials Project"}, "notes_on_the_results": {"notes": ["Optical vibrations at Γ in cm⁻¹, each with the element that has the largest share of its kinetic energy: 58 (×3, 97% La), 90 (×3, 50% Hf), 91 (×2, 56% La), 110 (×3, 94% Hf), 138 (×3, 84% La), 139 (×2, 43% O), 173 (×3, 58% Hf), 213 (95% Hf), 247 (×3, 98% O), 254 (×3, 100% O), 272 (87% La), 288 (×3, 98% O), 304 (×3, 56% O), 312 (×3, 100% O), 328 (×2, 100% O), 331 (×2, 51% O), 370 (×3, 92% O), 375 (89% O), 406 (×3, 100% O), 508 (100% O), 517 (×3, 96% O), 534 (×3, 100% O), 587 (×3, 99% O), 600 (×3, 100% O), 781 (×3, 100% O). In a polar crystal these are the transverse frequencies.", "Each element's frequency in cm⁻¹, if one of its atoms moved in every primitive cell, all in step, with the other atoms held, as a root mean square over sites and directions: La 151, Hf 181 and O 443. The root mean square of all the frequencies at Γ, with the three acoustic ones as zero, is 368 cm⁻¹."]}, "run_times": {"this_calculation": ["Our DFT code, HSE06+D3 DFPT Γ-point phonons with their ground state (22 atoms, 16 k-points): 3.1 min on 16 vCPUs (AMD EPYC).", "Our DFT code, r²SCAN DFPT Γ-point phonons with their ground state, 2 runs (22 atoms): 24 s (3×3×3 k-mesh) and 25 s (16 k-points) on 16 vCPUs (AMD EPYC).", "Together these used 63 vCPU-minutes."]}}